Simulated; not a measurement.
{"formula": "C12H19BiN2O4S", "space_group": "Pc", "property": "effective masses", "method": {"name": "r²SCAN+rVV10 without spin–orbit coupling or phonons, as the bare bands' conductivity masses, averaged over each edge's carriers at 300 K", "program": "The DFT code and BoltzTraP2 26.3.1"}, "notes": ["A carrier's mass is the harmonic mean over directions.", "The distance to the next band is the least at one k-point, among the states within 0.1 eV of the edge.", "A density-of-states mass gives the effective density of states at 300 K, and can lie under the conductivity mass where a band isn't parabolic.", "Spin–orbit coupling on its heavy atoms can change the masses markedly.", "Coordinates of k are in the reciprocal axes of the conventional cell.", "The remaining notes are on the crystal's structure and ground state.", "The gap in r²SCAN+rVV10 is typically 20 to 30% too narrow, by our tests.", "With spin–orbit coupling a gap in r²SCAN+rVV10 is usually too narrow, so it needn't be nearer the real one than the gap without."], "caution": "Some of these results are doubtful; see the notes after them.", "structure": {"cell": {"a": 8.821, "b": 8.447, "c": 11.107, "beta": 106.6}, "sites": [["N", "2a", -0.001, 0.0326, -0.0016], ["N", "2a", 0.4121, 0.3299, 0.7015], ["H", "2a", 0.0152, 0.1958, 0.1439], ["H", "2a", 0.0638, 0.1066, 0.8392], ["H", "2a", 0.0548, 0.4177, 0.279], ["H", "2a", 0.0737, 0.2542, 0.9548], ["H", "2a", 0.3073, 0.4803, 0.5499], ["H", "2a", 0.3245, 0.3116, 0.8564], ["H", "2a", 0.3405, 0.5097, 0.8068], ["H", "2a", 0.4909, 0.3968, 0.5475], ["H", "2a", 0.4836, 0.4448, 0.1543], ["H", "2a", 0.557, 0.1943, 0.8476], ["H", "2a", 0.6263, 0.3919, 0.8383], ["H", "2a", 0.6426, 0.2482, 0.726], ["H", "2a", 0.702, 0.3362, 0.4891], ["H", "2a", 0.7772, 0.4464, 0.1465], ["H", "2a", 0.7757, 0.0767, 0.4145], ["H", "2a", 0.8178, 0.1484, 0.0541], ["H", "2a", 0.8866, 0.1957, 0.8548], ["H", "2a", 0.9354, 0.1386, 0.3576], ["H", "2a", 0.9309, 0.0095, 0.1637], ["Bi", "2a", 0.2734, 0.0894, 0.587], ["C", "2a", 0.0054, 0.1539, 0.9056], ["C", "2a", 0.0219, 0.4875, 0.7105], ["C", "2a", 0.0925, 0.2601, 0.6086], ["C", "2a", 0.1365, 0.3813, 0.6962], ["C", "2a", 0.3068, 0.3889, 0.7744], ["C", "2a", 0.4254, 0.4482, 0.6075], ["C", "2a", 0.5689, 0.2887, 0.7839], ["C", "2a", 0.8233, 0.3499, 0.5468], ["C", "2a", 0.8664, 0.471, 0.6354], ["C", "2a", 0.902, 0.1065, 0.442], ["C", "2a", 0.9377, 0.2426, 0.5339], ["C", "2a", 0.9372, 0.1012, 0.0964], ["O", "2a", 0.2216, 0.2116, 0.3863], ["O", "2a", 0.3017, 0.0241, 0.7972], ["O", "2a", 0.2996, 0.2279, 0.1938], ["O", "2a", 0.4972, 0.175, 0.3956], ["S", "2a", 0.3353, 0.1522, 0.3172]], "relaxed_in": "r²SCAN+rVV10", "starting_structure": "a measured one from the Crystallography Open Database"}, "values": {"electron_mass_mₑ": 6.3, "electron_masses_by_direction_mₑ": {"at 17° from c": 3.8, "at 17° from the normal to the bc plane": 7.4, "along b": 12}, "electron_density_of_states_mass_mₑ": 4.6, "effective_density_of_conduction_states_at_300_K_per_cm3": 2.5e+20, "conduction_bottom_at": "Γ", "distance_to_the_next_conduction_band_eV": 0.0, "hole_mass_mₑ": 8.6, "hole_masses_by_direction_mₑ": {"at 6° from the normal to the ab plane": 6.1, "along b": 11, "at 6° from a": 11}, "hole_density_of_states_mass_mₑ": 6.5, "effective_density_of_valence_states_at_300_K_per_cm3": 4.1e+20, "valence_top_at": "zone-boundary point k = (0.5, 0.5, 0)", "distance_to_the_next_valence_band_eV": 0.0}, "ground_state": {"method": "r²SCAN+rVV10", "program": "dft", "energy_above_hull_meV_per_atom": 185, "magnetic_order": "none"}, "notes_on_the_results": {"notes": ["With spin–orbit coupling the conduction bottom is at a point near k = (0, 0, 0.17), so the electrons' masses may differ from these.", "The remaining notes are on the crystal's structure and ground state.", "The crystal's relaxation moved far from the starting structure.", "Its volume ends 5% smaller than in the measured structure from which it began. The calculation leaves out thermal and zero-point expansion."], "on_the_method": {"known_error": "We have no test on bands as narrow as its electrons' and holes', whose masses depend strongly on the functional, and whose real carriers often hop as small polarons."}}, "run_times": {"this_property": ["r²SCAN+rVV10 single point with band energies, 5 runs (78 atoms, 18 k-points): from 39 s (bands at 29 k-points) to 3.5 min (bands at 320 k-points) on 16 vCPUs (AMD EPYC), summing to 11 min.", "BoltzTraP2, band interpolation and Boltzmann transport (78 atoms, 13 bands, 201 irreducible k-points): 4 s on 4 vCPUs (Intel Xeon).", "Together these used 2.9 vCPU-hours."]}}